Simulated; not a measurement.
{"subject": "A step of wet etching: the Ge–H bond of GeH(SiH₃)F–H, attacked in water by peracetic acid, as an oxidant, with 3 further water molecules", "context": "The cluster is a free molecule that stands for one site of SiGe, with no lattice to hold it. The etchant is met in mixtures of HF, H₂O₂ and acetic acid. Clusters and etchants are crossed systematically, so this needn't be a workable etch, and one step's rate isn't a film's etch rate.", "cluster_smiles": "[F][GeH:1]([SiH3])[H:2]", "etchant_smiles": "[OH:3][O:4]C(C)=O", "numbered_atoms": "1 is the centre, 2 leaves it, and 3 or an atom like it attacks, and parts from 4. Protons on N, O, S and halogens are free to move, so the names are of the starting forms.", "total_charge": 0, "method": {"search": "A learned potential (OrbMol-v2), with a correction for the solvent that we fitted to DFT, searched at random for the complexes, intermediates and saddles, with protons passing directly or by way of the other molecules. It kept only paths on which the named etchant breaks the named bond, though a water may bind the centre too, and which leave the cluster's other bonds whole. So an attack by another of the molecules, on another bond or on a capping group may be faster. Most of that search ran on a quicker network that we taught to copy the potential, which then refined the lowest. A further search sought only a 1,2-shift, in which the oxidant's O binds one end of the bond, and the other end moves on to it as the oxidant splits. All structures are closed shells, so no path by way of radicals, or of the solid's own electrons and holes, was searched.", "structures_and_vibrations": "B3LYP-D4 in PySCF, in a C-PCM continuum of water with SMD's radii (but at least 2 Å for metals), then converged the lowest candidates, followed each saddle downhill to both its ends by relaxations in short steps, and gave the vibrations, by differences of its forces. Its basis is def2-SVP on H to F, and def2-TZVP on heavier atoms without the main groups' f functions, with diffuse functions on N, chalcogens and halogens. Every structure, vibration and energy here is from DFT or beyond. ", "energies": "Final energies are single points by PySCF, in the def2-TZVPD basis with density fitting, in SMD's continuum of water at 25 °C, with SMD18's radii for Br and I and at least 2 Å for each metal. Elements past Kr have def2's scalar-relativistic core potentials, and there is no other relativity, no spin–orbit coupling and no counterpoise correction. The second continuum is C-PCM, with 1.2 times the van der Waals radii (1.32 Å for H, and at least 2.4 Å for metals) and no surface tensions. The values in a vacuum are on the same structures. There most ions with two or more negative charges don't bind their last electrons, which only the basis holds in. CCSD(T) is a composite estimate of its basis limit in a vacuum, with ωB97M-V's solvation energy added: Hartree–Fock in quadruple zeta, MP2's correlation extrapolated from triple and quadruple zeta (both by PySCF), and Psi4's DLPNO-CCSD(T) less its local MP2 in triple zeta, with its normal cut-offs, but for a tight one on pairs and looser ones on triples. The bases are jun-cc-pV(n+d)Z for H, B to F and Al to Cl, cc-pwCVnZ for the d block, and aug-cc-pwCVnZ less its highest diffuse shell for the heavier p block, with core potentials from Cu on. The d block's outer cores and the heavier p block's d shells are correlated, and other cores are frozen. On 14 small reactions of ours, the local approximation was 0.014 eV (0.6% of their mean size) from canonical CCSD(T) on average, and at most 0.04 eV (3%), and bound every complex a little too weakly. ωB97M-V was repeated in def2-QZVPPD, as a check of the basis. Psi4 repeated ωB97M-V as a second code, with PCMSolver's IEF-PCM on the same spheres, in the median of five tilings. It began from PySCF's orbitals in a small basis, and took from PySCF SMD's surface tensions and any core potentials' integrals.", "charges_and_bond_orders": "Charges, Wiberg's bond orders (both in intrinsic atomic orbitals) and frontier levels are ωB97M-V's in SMD. Atoms are numbered by their lines in that point's own structure, and angles are in degrees.", "free_energies": "A free energy adds to each method's energy the zero-point and thermal terms of a rigid rotor and harmonic oscillator, with Grimme's free-rotor entropy for soft modes, at 1 mol/L. Each state is the lowest arrangement that was found for it, with no symmetry number or entropy of conformers, so values are for one bond. Changes of conformer and of hydrogen bonds, the moves of protons away from an intermediate's centre or within the reactants' and products' complexes, and a metal's uptake of water are all taken to be fast.", "barriers_and_rates": "The barrier is the largest rise in free energy along the path, from the separate reactants, their complex, or any intermediate that is reached before that rise's top. B3LYP-D4, with estimated thermal terms, judges which minima off the path are so reached. But where such a minimum seemed deep enough to raise the barrier, and its way in lay within about 30 kJ/mol of that top, ωB97M-V at 25 °C settles it for all methods. Every method's barrier is along the path that is lowest by ωB97M-V, which needn't be its own lowest. Rates are Eyring's, with no tunnelling or recrossing. The continuum is that of pure water at 25 °C at every temperature, which is a rough stand-in for a hot or concentrated bath, and its own entropy is counted in the energy. Bringing molecules together costs a gas's entropy here, so a barrier from the separate reactants probably grows too fast with temperature, by roughly 15 kJ/mol in 100 K, and these rates give no reliable activation energy."}, "known_errors": "These calculations missed their check against measurements, in every method. On 31 measured rates of molecules in water, ωB97M-V's barriers are 13 kJ/mol (17%) off on average, which is over a hundredfold in rate. It orders 49 of 53 clearly different pairs of molecules' rates rightly, but its differences are about as far off as the measured ones are large. Against 19 etch rates of Si, Ge and their compounds, each taken as one site's barrier, it's 27 kJ/mol (30%) off, and orders only 16 of 21 clear pairs rightly, so it doesn't predict selectivities. Its 22 activation energies are 30 kJ/mol (51%) too low on average. No molecule tested an oxidation, fluoride's attack on Si, or any bond of Si or Ge but Si–O, and nothing tested HfO₂, ZrO₂, a low-k film or any III–V compound but AlN. For bonds of Ge, ωB97M-V rightly makes SiGe slower than Si in TMAH, but with a barrier 40 kJ/mol (46%) too high. That of Ge in H₂O₂ is 57 (83%) too high, which wrongly makes it slower than Si there, though it really etches far faster. In our oxidations by peroxides, ωB97M-V is on average 14 kJ/mol (about 12% of the barrier) above CCSD(T) at 100 highest saddles whose O–O is over 1.7 Å, by up to 49, but on average level with it at 292 shorter ones. So a barrier with a long O–O is probably too high, and its choice between two mechanisms with unlike O–O lengths is unreliable. The products' complex is the lowest oxidised form that was found, which may lie further steps beyond the last saddle. In our own tests, three new searches in place of the one, with an earlier and less thorough way of following them up, moved 102 barriers by 4 kJ/mol (6%) on average, 13 of them by over 10, and by at most 26. Converging and vibrating the structures again in a triple-zeta basis on every atom moved 21 smaller cases' barriers by 1.2 kJ/mol (1.4%) on average, and by at most 4. The forces leave out the grid's response. Adding it, on a finer grid, moved 34 structures' free energies by 0.3 kJ/mol on average (0.4% of a typical barrier), and by at most 3.", "separate_reactants": {"about": "The zero of every level is the cluster alone at 1 mol/L, and the etchant together with its waters at 1 mol/L, each in the continuum.", "cluster": {"centre": "Ge2", "centre's_charge": 0.73, "centre's_neighbours": [{"atoms": "Ge2–H4", "group": "H, which leaves", "length_ang": 1.538, "bond_order": 0.94, "charge": -0.09}, {"atoms": "Ge2–F1", "group": "F", "length_ang": 1.818, "bond_order": 0.58, "charge": -0.61, "hydrogen_bonds_accepted": 0, "angle_from_the_leaving_atom": 103}, {"atoms": "Ge2–Si3", "group": "SiH₃", "length_ang": 2.395, "bond_order": 0.97, "charge": 0.43, "angle_from_the_leaving_atom": 116}, {"atoms": "Ge2–H5", "group": "H", "length_ang": 1.538, "bond_order": 0.94, "charge": -0.09, "angle_from_the_leaving_atom": 112}], "highest_filled_eV": -10.237, "lowest_empty_eV": 0.957}, "etchant_with_its_waters": {"molecules": "C₂H₄O₃ + 3 H₂O", "highest_filled_eV": -11.032}}, "mechanism": "oxidation in several steps", "lowest_path_found": [{"point": "the reactants' complex", "molecules": "C₂H₄O₃ + GeSiH₅F + 3 H₂O", "free_energy_at_25_C_kJ_per_mol": {"ωB97M-V": 20.5, "PBE0-D3(BJ)": 23.4, "r²SCAN-D4": 22.5, "LC-ωPBE-D3(BJ)": 21.4, "ωB97M-V in C-PCM": 22.4}, "energy_without_thermal_terms_by_ωB97M-V_kJ_per_mol": -33.4, "centre": "Ge2", "centre's_charge": 0.69, "centre's_neighbours": [{"atoms": "Ge2–H4", "group": "H, which leaves", "length_ang": 1.532, "bond_order": 0.94, "charge": -0.1}, {"atoms": "Ge2–F1", "group": "F", "length_ang": 1.856, "bond_order": 0.52, "charge": -0.65, "hydrogen_bonds_accepted": 0, "angle_from_the_leaving_atom": 99}, {"atoms": "Ge2–Si3", "group": "SiH₃", "length_ang": 2.39, "bond_order": 0.98, "charge": 0.43, "angle_from_the_leaving_atom": 120}, {"atoms": "Ge2–H13", "group": "H", "length_ang": 1.536, "bond_order": 0.94, "charge": -0.09, "angle_from_the_leaving_atom": 114}]}, {"point": "held point 1", "what": "No lower saddle was found for this part, in which Ge2–O11 forms. In its place this is the structure relaxed with Ge2–O11 held apart, from which DFT falls to the bonded side when it's let go.", "force_left_on_that_bond_eV_per_ang": 0.11, "free_energy_at_25_C_kJ_per_mol": {"ωB97M-V": 23.0, "PBE0-D3(BJ)": 27.0, "r²SCAN-D4": 26.5, "LC-ωPBE-D3(BJ)": 23.9, "ωB97M-V in C-PCM": 33.8}, "energy_without_thermal_terms_by_ωB97M-V_kJ_per_mol": -25.1, "centre": "Ge2", "centre's_charge": 0.7, "centre's_neighbours": [{"atoms": "Ge2–H4", "group": "H, which leaves", "length_ang": 1.532, "bond_order": 0.95, "charge": -0.09}, {"atoms": "Ge2–F1", "group": "F", "length_ang": 1.838, "bond_order": 0.55, "charge": -0.58, "hydrogen_bonds_accepted": 1, "angle_from_the_leaving_atom": 102}, {"atoms": "Ge2–Si3", "group": "SiH₃", "length_ang": 2.399, "bond_order": 0.97, "charge": 0.43, "angle_from_the_leaving_atom": 119}, {"atoms": "Ge2–O11", "group": "OH₂", "length_ang": 3.456, "bond_order": 0, "charge": -0.83, "hydrogen_bonds_accepted": 0, "angle_from_the_leaving_atom": 70}, {"atoms": "Ge2–H13", "group": "H", "length_ang": 1.539, "bond_order": 0.95, "charge": -0.08, "angle_from_the_leaving_atom": 112}], "other_imaginary_modes_counted_as_real_per_cm": ["68i"]}, {"point": "intermediate 1", "what": "an adduct", "molecules": "C₂H₄O₃ + GeSiH₇OF + 2 H₂O", "free_energy_at_25_C_kJ_per_mol": {"ωB97M-V": 18.3, "PBE0-D3(BJ)": 20.9, "r²SCAN-D4": 18.7, "LC-ωPBE-D3(BJ)": 19.8, "ωB97M-V in C-PCM": 24.6}, "energy_without_thermal_terms_by_ωB97M-V_kJ_per_mol": -38.7, "centre": "Ge2", "centre's_charge": 0.68, "centre's_neighbours": [{"atoms": "Ge2–H4", "group": "H, which leaves", "length_ang": 1.529, "bond_order": 0.94, "charge": -0.1}, {"atoms": "Ge2–F1", "group": "F", "length_ang": 1.917, "bond_order": 0.44, "charge": -0.62, "hydrogen_bonds_accepted": 1, "angle_from_the_leaving_atom": 96}, {"atoms": "Ge2–Si3", "group": "SiH₃", "length_ang": 2.389, "bond_order": 0.98, "charge": 0.43, "angle_from_the_leaving_atom": 122}, {"atoms": "Ge2–O11", "group": "OH₂", "length_ang": 2.377, "bond_order": 0.22, "charge": -0.75, "hydrogen_bonds_accepted": 0, "angle_from_the_leaving_atom": 82}, {"atoms": "Ge2–H13", "group": "H", "length_ang": 1.533, "bond_order": 0.95, "charge": -0.09, "angle_from_the_leaving_atom": 116}]}, {"point": "saddle 1", "what": "Between the two ends of its descents, Ge2–O5 forms, H4–O6 forms, Ge2–H4 breaks and O5–O6 breaks.", "unstable_mode_per_cm": "784i", "that_mode_mostly_changes": ["Ge2–H4", "O5–O6"], "free_energy_at_25_C_kJ_per_mol": {"ωB97M-V": 130.1, "PBE0-D3(BJ)": 102.0, "r²SCAN-D4": 61.7, "LC-ωPBE-D3(BJ)": 153.5, "ωB97M-V in C-PCM": 133.0}, "energy_without_thermal_terms_by_ωB97M-V_kJ_per_mol": 84.8, "centre": "Ge2", "centre's_charge": 0.74, "centre's_neighbours": [{"atoms": "Ge2–H4", "group": "H, which leaves", "length_ang": 1.633, "bond_order": 0.64, "charge": 0.0}, {"atoms": "Ge2–F1", "group": "F", "length_ang": 1.894, "bond_order": 0.47, "charge": -0.62, "hydrogen_bonds_accepted": 1, "angle_from_the_leaving_atom": 94}, {"atoms": "Ge2–Si3", "group": "SiH₃", "length_ang": 2.392, "bond_order": 0.95, "charge": 0.46, "angle_from_the_leaving_atom": 116}, {"atoms": "Ge2–O5", "group": "OH(O)", "length_ang": 2.996, "bond_order": 0.11, "charge": -0.43, "hydrogen_bonds_accepted": 0, "angle_from_the_leaving_atom": 6}, {"atoms": "Ge2–O11", "group": "OH₂", "length_ang": 2.336, "bond_order": 0.24, "charge": -0.74, "hydrogen_bonds_accepted": 0, "angle_from_the_leaving_atom": 80}, {"atoms": "Ge2–H13", "group": "H", "length_ang": 1.532, "bond_order": 0.94, "charge": -0.08, "angle_from_the_leaving_atom": 114}], "other_changing_bonds": [{"atoms": "O5–O6", "length_ang": 1.743, "bond_order": 0.62}]}, {"point": "the products' complex", "molecules": "GeSiH₅OF + C₂H₄O₂ + 3 H₂O", "free_energy_at_25_C_kJ_per_mol": {"ωB97M-V": -365.8, "PBE0-D3(BJ)": -361.6, "r²SCAN-D4": -359.7, "LC-ωPBE-D3(BJ)": -367.1, "ωB97M-V in C-PCM": -365.3}, "energy_without_thermal_terms_by_ωB97M-V_kJ_per_mol": -426.2, "centre": "Ge2", "centre's_charge": 1.04, "centre's_neighbours": [{"atoms": "Ge2–H4", "group": "H(O), which leaves", "length_ang": 2.931, "bond_order": 0, "charge": 0.39}, {"atoms": "Ge2–F1", "group": "F", "length_ang": 1.831, "bond_order": 0.54, "charge": -0.63, "hydrogen_bonds_accepted": 0}, {"atoms": "Ge2–Si3", "group": "SiH₃", "length_ang": 2.392, "bond_order": 0.94, "charge": 0.44}, {"atoms": "Ge2–O5", "group": "OH", "length_ang": 1.807, "bond_order": 0.76, "charge": -0.83, "hydrogen_bonds_accepted": 0}, {"atoms": "Ge2–H13", "group": "H", "length_ang": 1.531, "bond_order": 0.92, "charge": -0.09}]}], "barrier": {"at_25_C_kJ_per_mol": {"ωB97M-V": 130.1, "PBE0-D3(BJ)": 102.0, "r²SCAN-D4": 61.7, "LC-ωPBE-D3(BJ)": 153.5, "ωB97M-V in C-PCM": 133.0}, "range_over_the_methods_kJ_per_mol": 91.8, "that_range_as_percent_of_ωB97M-V's_barrier": 71, "by_ωB97M-V_it_runs": "from the separate reactants to saddle 1", "its_parts_by_ωB97M-V_kJ_per_mol": {"energy_in_a_vacuum": 77.2, "the_continuum": 7.6, "zero_point_energy": -2.4, "thermal_enthalpy": 2.6, "minus_T_times_entropy": 45.2}, "the_same_rise_by_the_structures'_B3LYP-D4_kJ_per_mol": 87.5, "the_same_rise_in_repeats_kJ_per_mol": {"ωB97M-V/def2-QZVPPD": 132.1, "ωB97M-V by Psi4": 129.8}}, "rates": [{"celsius": 25, "barrier_by_ωB97M-V_kJ_per_mol": 130.1, "log10_of_the_rate_per_second_with_1_mol_per_L_of_etchant": {"ωB97M-V": -10.0, "PBE0-D3(BJ)": -5.1, "r²SCAN-D4": 2.0, "LC-ωPBE-D3(BJ)": -14.1, "ωB97M-V in C-PCM": -10.5}, "log10_of_the_dilute_rate_constant_from_the_separate_reactants_by_ωB97M-V_L_per_mol_s": -10.0}, {"celsius": 80, "barrier_by_ωB97M-V_kJ_per_mol": 139.0, "log10_of_the_rate_per_second_with_1_mol_per_L_of_etchant": {"ωB97M-V": -7.7, "PBE0-D3(BJ)": -3.5, "r²SCAN-D4": 2.4, "LC-ωPBE-D3(BJ)": -11.1, "ωB97M-V in C-PCM": -8.1}}], "another_path": {"mechanism": "oxidation in one step", "points": ["the reactants' complex", {"point": "saddle 2", "what": "Between the two ends of its descents, Ge2–O5 forms, H4–O6 forms, Ge2–H4 breaks and O5–O6 breaks.", "unstable_mode_per_cm": "800i", "that_mode_mostly_changes": ["Ge2–H4", "O5–O6"], "free_energy_at_25_C_kJ_per_mol": {"ωB97M-V": 131.1, "PBE0-D3(BJ)": 102.9, "r²SCAN-D4": 64.4, "LC-ωPBE-D3(BJ)": 153.8, "ωB97M-V in C-PCM": 133.6}, "energy_without_thermal_terms_by_ωB97M-V_kJ_per_mol": 88.1, "centre": "Ge2", "centre's_charge": 0.76, "centre's_neighbours": [{"atoms": "Ge2–H4", "group": "H, which leaves", "length_ang": 1.637, "bond_order": 0.64, "charge": 0.01}, {"atoms": "Ge2–F1", "group": "F", "length_ang": 1.84, "bond_order": 0.54, "charge": -0.63, "hydrogen_bonds_accepted": 0, "angle_from_the_leaving_atom": 97}, {"atoms": "Ge2–Si3", "group": "SiH₃", "length_ang": 2.396, "bond_order": 0.95, "charge": 0.46, "angle_from_the_leaving_atom": 114}, {"atoms": "Ge2–O5", "group": "OH(O)", "length_ang": 2.973, "bond_order": 0.11, "charge": -0.43, "hydrogen_bonds_accepted": 0, "angle_from_the_leaving_atom": 9}, {"atoms": "Ge2–H13", "group": "H", "length_ang": 1.533, "bond_order": 0.93, "charge": -0.08, "angle_from_the_leaving_atom": 112}], "other_changing_bonds": [{"atoms": "O5–O6", "length_ang": 1.748, "bond_order": 0.61}]}, "the products' complex"], "barrier_at_25_C_kJ_per_mol": {"ωB97M-V": 131.1, "PBE0-D3(BJ)": 102.9, "r²SCAN-D4": 64.4, "LC-ωPBE-D3(BJ)": 153.8, "ωB97M-V in C-PCM": 133.6}}, "net_reaction": {"about": "That bond's reaction with the neutral reagent, between separate molecules in the continuum with no explicit water, each at 1 mol/L but for water, which is pure. The path's own products may differ from these, as by taking up water. Against eight measured equilibria, ωB97M-V's net reactions are 28 kJ/mol (109%) too favourable for the four in which HF replaces a borate's OH, and 6 (47%) off on average for the rest.", "smiles": "CC(=O)OO + [F][GeH2][SiH3] >> CC(=O)O + [OH][GeH]([F])[SiH3]", "free_energy_at_25_C_kJ_per_mol": {"ωB97M-V": -381.0, "PBE0-D3(BJ)": -374.0, "r²SCAN-D4": -369.7, "LC-ωPBE-D3(BJ)": -382.5, "CCSD(T)": -388.6, "ωB97M-V in C-PCM": -374.1}, "energy_without_thermal_terms_by_ωB97M-V_kJ_per_mol": -387.5}, "other_saddles_or_held_points": {"about": "These are the structures' own B3LYP-D4 energies, with no thermal terms, above the reactants' complex. None is on the paths above.", "list": [{"between": ["the products' complex", "an adduct"], "is_a_saddle": true, "energy_kJ_per_mol": 95.0, "changing_bonds_ang": ["Ge–H 1.63", "H–O 1.61", "O–O 1.74", "O–H 1.55", "O–H 1.02"]}, {"between": ["the reactants' complex", "the products' complex"], "is_a_saddle": true, "energy_kJ_per_mol": 103.3, "changing_bonds_ang": ["Ge–H 1.64", "Ge–O 2.06", "Ge–O 3.07", "H–O 1.59", "O–O 1.75", "O–H 1.43", "O–H 1.07"]}]}, "starts_in_the_search": 10136, "doubts": ["Some of these results are doubtful; see the notes after them."], "series": ["Ge(SiH₃)–H, with H or F on the centre, in which what changes is the number of F groups on the centre", "GeH(SiH₃)F–H with each etchant"], "structures_ang": {"the separate cluster": ["F 1.905 1.291 0.300", "Ge 0.145 0.964 0.619", "Si -0.327 -1.035 -0.613", "H 0.090 0.849 2.152", "H -0.542 2.247 0.121", "H -0.121 -0.777 -2.059", "H 0.587 -2.111 -0.156", "H -1.736 -1.428 -0.363"], "the reactants' complex": ["F 2.469 -1.585 -2.211", "Ge 1.319 -1.559 -0.754", "Si -0.652 -2.379 -1.829", "H 1.436 -0.081 -0.373", "O -1.901 0.527 0.769", "O -1.642 0.675 -0.628", "C -0.809 1.701 -0.913", "C -0.571 1.784 -2.389", "O -0.317 2.423 -0.070", "O 1.275 -0.134 3.204", "O -0.198 -1.375 1.362", "O 0.045 2.244 2.708", "H 2.082 -2.506 0.183", "H -1.789 -2.501 -0.887", "H -0.337 -3.719 -2.390", "H -1.014 -1.470 -2.945", "H 0.577 3.039 2.867", "H -0.447 2.837 -2.675", "H 0.369 1.249 -2.603", "H -1.381 1.315 -2.961", "H -1.279 -0.232 1.016", "H 0.904 0.773 3.050", "H 2.204 -0.079 2.934", "H -0.564 -2.208 1.698", "H 0.380 -1.003 2.087", "H -0.160 2.265 1.748"], "held point 1": ["F -0.528 -2.368 -0.505", "Ge -0.213 -1.596 1.134", "Si 2.050 -0.806 1.018", "H -1.353 -0.576 1.217", "O 0.822 0.452 -3.165", "O -0.564 0.597 -2.843", "C -0.780 1.048 -1.587", "C -2.245 1.218 -1.329", "O 0.115 1.268 -0.796", "O 1.027 -2.125 -2.731", "O 0.311 0.516 3.820", "O -0.499 2.228 1.780", "H -0.450 -2.789 2.078", "H 2.846 -1.552 2.025", "H 2.134 0.643 1.292", "H 2.574 -1.105 -0.337", "H -0.288 1.897 0.880", "H -2.421 2.254 -1.004", "H -2.851 0.988 -2.213", "H -2.520 0.550 -0.498", "H 0.956 -0.542 -3.017", "H 0.492 -2.266 -1.920", "H 1.931 -2.368 -2.476", "H 0.019 1.117 3.095", "H -0.511 0.231 4.245", "H -0.053 3.087 1.839"], "intermediate 1": ["F 0.325 -2.976 -0.363", "Ge 0.084 -1.682 1.030", "Si 2.244 -0.693 0.775", "H -1.172 -1.045 0.434", "O 0.480 0.440 -2.875", "O -0.835 0.643 -2.350", "C -0.841 1.334 -1.193", "C -2.243 1.568 -0.721", "O 0.171 1.714 -0.637", "O 0.550 -2.169 -2.879", "O -0.399 -0.190 2.817", "O -0.061 2.376 2.049", "H -0.151 -2.716 2.136", "H 3.235 -1.603 1.408", "H 2.331 0.635 1.423", "H 2.564 -0.579 -0.668", "H 0.009 2.250 1.076", "H -2.432 2.653 -0.737", "H -2.982 1.053 -1.347", "H -2.317 1.222 0.320", "H 0.530 -0.575 -2.876", "H 1.390 -2.508 -3.224", "H 0.494 -2.500 -1.949", "H 0.165 -0.339 3.592", "H -0.283 0.771 2.583", "H -0.856 2.915 2.177"], "saddle 1": ["F 1.114 -3.212 -0.219", "Ge 0.837 -1.975 1.188", "Si 3.101 -1.545 1.830", "H 0.145 -0.848 0.230", "O -0.533 -0.146 -0.750", "O -1.365 0.787 -1.966", "C -1.697 1.957 -1.501", "C -2.457 2.790 -2.512", "O -1.441 2.379 -0.372", "O -0.139 -2.208 -2.389", "O 0.335 -0.345 2.784", "O 0.533 1.961 1.486", "H -0.166 -2.829 1.970", "H 4.017 -2.299 0.941", "H 3.277 -1.978 3.238", "H 3.349 -0.089 1.710", "H -0.172 2.041 0.799", "H -3.425 3.067 -2.068", "H -1.884 3.712 -2.694", "H -2.619 2.258 -3.458", "H -0.440 -0.902 -1.415", "H -0.946 -2.701 -2.603", "H 0.322 -2.748 -1.708", "H 0.368 0.557 2.351", "H -0.573 -0.449 3.108", "H 0.457 2.766 2.020"], "the products' complex": ["F -0.546 1.111 -3.625", "Ge 0.237 0.308 -2.178", "Si 0.414 -1.983 -2.840", "H -0.712 1.636 0.256", "O -1.023 0.691 -0.941", "O 1.158 1.217 1.714", "C 0.363 2.152 1.822", "C 0.455 3.181 2.911", "O -0.644 2.340 0.996", "O -2.442 -1.383 0.005", "O -0.312 -2.764 1.011", "O 1.351 -0.851 -0.022", "H 1.409 1.263 -1.938", "H 1.821 -2.413 -2.662", "H 0.024 -2.098 -4.267", "H -0.491 -2.798 -1.999", "H -1.563 -0.093 -0.639", "H 0.531 4.184 2.463", "H -0.469 3.159 3.510", "H 1.322 2.988 3.553", "H -2.840 -1.919 -0.698", "H -1.733 -1.955 0.396", "H -0.250 -2.739 1.978", "H 0.366 -2.118 0.692", "H 1.275 -0.081 0.597", "H 2.300 -1.036 -0.095"], "saddle 2": ["F 1.238 1.457 -3.492", "Ge 1.729 0.676 -1.900", "Si 3.011 2.383 -0.812", "H 0.215 0.494 -1.302", "O -0.989 -0.081 -0.964", "O -2.565 -0.691 -0.518", "C -2.880 -0.415 0.718", "C -4.288 -0.854 1.066", "O -2.152 0.142 1.540", "O 0.492 0.715 2.029", "O 0.212 -2.371 -0.376", "O 2.116 -0.543 0.323", "H 2.315 -0.641 -2.421", "H 4.307 1.796 -0.396", "H 3.230 3.498 -1.765", "H 2.256 2.858 0.370", "H -0.570 -0.989 -0.800", "H -4.876 0.050 1.291", "H -4.243 -1.473 1.974", "H -4.768 -1.412 0.252", "H -0.434 0.491 1.771", "H 0.558 0.471 2.965", "H 0.450 -2.902 -1.151", "H 1.043 -1.910 -0.109", "H 3.013 -0.656 0.673", "H 1.582 -0.090 1.035"]}, "notes_on_the_results": {"doubts": ["The structures' own method gives a barrier 43 kJ/mol lower, so ωB97M-V's own saddle may lie elsewhere."]}, "run_times": ["search by a learned potential (OrbMol-v2) plus a model of solvation, 2 runs (26 atoms): 405 to 579 s each on 32 vCPUs (AMD EPYC, Intel Xeon).", "convergence of saddles, with the descents to their ends, by B3LYP-D4 in C-PCM water, in PySCF, 5 runs (26 atoms): 696 to 1,007 s each on 8 vCPUs (AMD EPYC).", "relaxation of the lowest candidates by B3LYP-D4 in C-PCM water, in PySCF, 3 runs (26 atoms): 388 to 415 s each on 8 vCPUs (AMD EPYC).", "vibrations by B3LYP-D4 in C-PCM water, in PySCF, 7 runs (18 to 26 atoms): 214 to 938 s each on 16 vCPUs (AMD EPYC, Intel Xeon).", "def2-TZVPD single points in PySCF, in four functionals in SMD water, and in ωB97M-V also in C-PCM and a vacuum, 13 runs (8 to 26 atoms): 44 to 1,708 s each on 4 vCPUs (AMD EPYC, Intel Xeon).", "search by a learned potential (OrbMol-v2) plus a model of solvation, 4 runs (8 to 9 atoms): 22 to 279 s each on 4 vCPUs (AMD EPYC).", "relaxation of the lowest candidates by B3LYP-D4 in C-PCM water, in PySCF, 5 runs (8 to 18 atoms): 30 to 246 s each on 4 vCPUs (AMD EPYC).", "vibrations by B3LYP-D4 in C-PCM water, in PySCF, 4 runs (8 to 9 atoms): 50 to 108 s each on 4 vCPUs (AMD EPYC, Intel Xeon).", "search by a learned potential (OrbMol-v2) plus a model of solvation, 2 runs (18 atoms): 284 to 634 s each on 16 vCPUs (AMD EPYC).", "ωB97M-V/def2-QZVPPD single point in SMD water, in PySCF, 6 runs (26 atoms): 239 to 412 s each on 16 vCPUs (AMD EPYC, Intel Xeon).", "ωB97M-V/def2-QZVPPD single point in SMD water, in PySCF (8 atoms): 46 s on 4 vCPUs (AMD EPYC).", "ωB97M-V/def2-QZVPPD single point in SMD water, in PySCF (18 atoms): 149 s on 8 vCPUs (AMD EPYC)."]}